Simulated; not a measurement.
{"formula": "Y2SiSe", "space_group": "C2/c", "property": "electric field gradients and quadrupole couplings", "method": {"name": "r²SCAN", "program": "dft", "known_error": "In our tests on 74 crystals, 83 quadrupole couplings of various elements lay typically 10% from the measured ones, and within 25% four times in five, though small ones can be far off."}, "notes": ["The gradients are for atoms at rest. Vzz is the tensor's principal value of largest size. A site's number counts its element's sites in the structure's order."], "caution": "Some of these results are doubtful; see the notes after them.", "values": {"sites": {"Y1": {"Vzz_1e21_V_per_m2": 0.67, "asymmetry": 0.43}, "Y2": {"Vzz_1e21_V_per_m2": -6.49, "asymmetry": 0.95}, "Si1": {"Vzz_1e21_V_per_m2": -0.36, "asymmetry": 0.08}, "Si2": {"Vzz_1e21_V_per_m2": -0.44, "asymmetry": 0.35}, "Se1": {"Vzz_1e21_V_per_m2": 1.85, "asymmetry": 0.59, "Vzz_axis": "at 74° to its shortest bond (to Y)"}, "Se2": {"Vzz_1e21_V_per_m2": 1.38, "asymmetry": 0.41, "Vzz_axis": "towards a neighbouring Y"}}}, "structure": {"cell": {"a": 8.258, "b": 16.439, "c": 7.126, "beta": 124.86}, "sites": [["Y", "8f", 0.2338, 0.0627, 0.2395], ["Y", "8f", 0.2449, 0.1877, 0.7398], ["Si", "4e", 0, 0.1903, 0.25], ["Si", "4e", 0, 0.9347, 0.25], ["Se", "4e", 0, 0.4401, 0.25], ["Se", "4e", 0, 0.6848, 0.25]], "relaxed_in": "r²SCAN", "starting_structure": "a calculated one from the Alexandria database"}, "ground_state": {"method": "r²SCAN", "program": "dft", "energy_above_hull_meV_per_atom": 19, "magnetic_order": "none"}, "notes_on_the_results": {"notes": ["At Se2, a coarser mesh of k-points changes the gradient by 5%.", "By Löwdin's projections, Se1's p orbital along the axis of Vzz holds 1.58 electrons, and the two across it 1.58 each on average; Se2's p orbital along the axis of Vzz holds 1.57 electrons, and the two across it 1.58 each on average. These counts move charge from anions to cations, so they compare only between sites with like neighbours, and to about 0.03 electron. In our tests an imbalance of under 0.2 electron followed the gradient poorly.", "At Y1, Y2, Si1 and Si2, a coarser mesh of k-points may change the gradient by up to a quarter, or by 0.04 × 10²¹ V/m² where it is small.", "Where the asymmetry is near 1, Vzz's sign and axis say little.", "The remaining notes are on the crystal's structure and ground state.", "Another structure of this formula, one from Alexandria in space group I4_1/amd, lies 7 meV per atom below the crystal."]}, "run_times": {"this_property": ["r²SCAN single point with electric field gradients, 2 runs (16 atoms): 21 s (245 k-points) and 60 s (480 k-points) on 16 vCPUs (Intel Xeon).", "r²SCAN single point (16 atoms, 245 k-points): 21 s on 16 vCPUs (Intel Xeon).", "Together these used 27 vCPU-minutes."]}}